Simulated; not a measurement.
{"formula": "La4N2S3", "space_group": "C2/c", "property": "lattice thermal conductivity", "of": {"temperature_K": 600}, "method": {"name": "the phonons' Boltzmann equation with three-phonon, four-phonon and isotope scattering, and wave-like tunnelling between branches, on forces from r²SCAN", "program": "The DFT code, phono3py 4.13 and FourPhonon 1.3, with our own scripts for the force constants", "known_error": "In our test of r²SCAN near 300 K on 7 crystals with such strongly damped phonons, it was typically a factor of 1.4 from the measured value, and mostly too low."}, "notes": ["The crystal is taken as perfectly ordered, and any mixing of its elements on one kind of site, as in a solid solution, would usually lower the conductivity, and greatly if their masses differ widely.", "The conductivity is a mean over directions, for the perfect lattice as it is at 0 K, whether or not that survives to this temperature.", "The force constants were fitted to the forces in 78 randomly displaced supercells, with Born charges found by perturbation theory with r²SCAN.", "The strongest bonds set the cubic forces' share, which says little of a loosely held atom.", "The carriers' medians are weighted by the heat that each mode carries, and that of the free path needn't be the product of the other two. These medians follow whichever modes still carry the heat, so more scattering can raise them.", "Branches are counted from the lowest at each wavevector.", "The phonons' mesh has 450 wavevectors, and a listed mode's share of the heat is that of all its equivalent wavevectors together. The modes nearest Γ also stand for the longer waves that the mesh misses, so their shares, and those of the lowest frequencies, depend on the mesh. The four-phonon rates are sampled at random, so the lifetime and share of a mode that is scattered mostly that way can be far off.", "Tunnelling between branches is in the conductivity, and is left out of the shares of the heat and of the medians.", "An element's sites are numbered in the order in which the structure lists them.", "Wavevectors q are in the reciprocal axes of the conventional cell.", "The remaining notes are on the crystal's structure and ground state.", "The gap in r²SCAN is typically 20 to 30% too narrow, by our tests."], "caution": "Some of these results are doubtful; see the notes after them.", "structure": {"cell": {"a": 12.999, "b": 10.131, "c": 6.498, "beta": 90.67}, "sites": [["La", "8f", 0.1226, 0.1774, 0.4675], ["La", "8f", 0.1608, 0.4183, 0.9333], ["N", "8f", 0.2038, 0.3739, 0.5874], ["S", "4e", 0, 0.4021, 0.25], ["S", "8f", 0.1177, 0.1303, 0.972]], "relaxed_in": "r²SCAN", "starting_structure": "a calculated one from the Alexandria database"}, "values": {"conductivity_W_per_m_K": 1.0, "conductivity_by_axis_W_per_m_K": {"a": 0.96, "b": 1.1, "c": 1.0}, "principal_conductivities_W_per_m_K": [0.89, 1.1, 1.1], "isotopically_pure_conductivity_W_per_m_K": 1.0, "conductivity_in_100_nm_grains_W_per_m_K": 0.88, "conductivity_by_axis_within_one_100_nm_grain_W_per_m_K": {"a": 0.76, "b": 0.97, "c": 0.9}, "frequency_below_which_heat_is_carried_in_100_nm_grains_cm-1": {"50%": 45, "90%": 392}, "percent_of_heat_by_the_lowest_three_branches_in_100_nm_grains": 63, "lattice_thermal_diffusivity_mm2_per_s": 0.61, "isochoric_heat_capacity_MJ_per_m3_K": 1.69, "heat_carriers": {"median_free_path_nm": 12, "median_speed_km_per_s": 2.6, "median_lifetime_ps": 3.9, "percent_of_heat_capacity_that_carries_half_the_heat": 0.43}, "frequency_below_which_heat_is_carried_cm-1": {"50%": 39, "90%": 334}, "percent_of_heat_by_frequency_cm-1": {"0 to 50": 63, "50 to 100": 15, "100 to 150": 5, "150 to 200": 4, "200 to 250": 2, "250 to 300": 1, "300 to 350": 1, "350 to 400": 3, "400 to 450": 3, "over 450": 3}, "percent_of_heat_by_branch": {"1": 17, "2": 35, "3": 19, "4": 1, "5": 1, "6": 1, "7 to 54": 27}, "modes_that_carry_the_most_heat": [{"branch": 2, "at": "q = (1/5, 0, 0)", "equivalent_wavevectors": 2, "frequency_cm-1": 14, "speed_km_per_s": 2.8, "lifetime_ps": 75, "percent_of_heat": 5.7}, {"branch": 2, "at": "q = (0, 0, 1/9)", "equivalent_wavevectors": 2, "frequency_cm-1": 15, "speed_km_per_s": 2.8, "lifetime_ps": 48, "percent_of_heat": 4.2}, {"branch": 2, "at": "q = (0, 1/5, 0)", "equivalent_wavevectors": 2, "frequency_cm-1": 19, "speed_km_per_s": 2.8, "lifetime_ps": 36, "percent_of_heat": 3.7}, {"branch": 3, "at": "q = (0, 1/5, 0)", "equivalent_wavevectors": 2, "frequency_cm-1": 34, "speed_km_per_s": 5.0, "lifetime_ps": 8.8, "percent_of_heat": 3.0}, {"branch": 3, "at": "q = (1/5, 0, 0)", "equivalent_wavevectors": 2, "frequency_cm-1": 25, "speed_km_per_s": 4.7, "lifetime_ps": 13, "percent_of_heat": 2.8}, {"branch": 2, "at": "q = (1/5, 0, −1/9)", "equivalent_wavevectors": 2, "frequency_cm-1": 21, "speed_km_per_s": 2.7, "lifetime_ps": 36, "percent_of_heat": 2.5}, {"branch": 1, "at": "q = (0, 0, 1/9)", "equivalent_wavevectors": 2, "frequency_cm-1": 14, "speed_km_per_s": 2.6, "lifetime_ps": 34, "percent_of_heat": 2.5}, {"branch": 3, "at": "q = (1/5, 1/5, 0)", "equivalent_wavevectors": 4, "frequency_cm-1": 40, "speed_km_per_s": 4.7, "lifetime_ps": 4.8, "percent_of_heat": 2.1}], "heat_capacity_weighted_anharmonic_linewidth_percent_of_frequency": 6.4, "cubic_forces_at_classical_thermal_displacements_percent_of_harmonic": 21, "four_phonon_percent_of_heat_carrying_phonons_scattering": 20, "tunnelling_percent_of_conductivity": 32}, "ground_state": {"method": "r²SCAN", "program": "dft", "energy_above_hull_meV_per_atom": 0, "magnetic_order": "none"}, "notes_on_the_results": {"notes": ["The direction of the lowest principal value lies 34° from a.", "The conductivity would be 21% higher without four-phonon scattering, and unchanged in the relaxation-time approximation.", "Our own correction for the longest sound waves, which phono3py's mesh samples poorly, gives 11% of the conductivity.", "The grains' walls are taken to scatter every phonon. The conductivity in grains includes 0.33 W/(m K) of tunnelling, which was calculated again with the walls' scattering added to the modes' widths. The values by axis within one grain include tunnelling.", "Tunnelling isn't calculated again for the mean values without four-phonon scattering and with one isotope of each element, but is held at 0.33 W/(m K).", "By the fitted force constants, the lowest optical mode at Γ is 69 cm⁻¹, moving the atoms mostly along c, with 92% of its kinetic energy on La (80% on La1 and 13% on La2); and the lowest mode of the waves that double the cell, at q = (1/2, 1/2, 0), is 42 cm⁻¹, moving the atoms mostly along c, with 89% of its kinetic energy on La (48% on La1 and 41% on La2). A mode can be low because its atoms are heavy, so these shares needn't show which atom is held most loosely.", "At 600 K its phonons are strongly damped. Heat then also shifts their frequencies, which is left out, and can change the value by a third or more.", "A separate calculation of its harmonic spectrum, by frozen waves, found no imaginary mode at its own wavevectors."]}, "run_times": {"this_property": ["Drawing of randomly displaced supercells: 1 s on 4 vCPUs (AMD EPYC).", "r²SCAN single point, 78 runs: from 8 s (54 atoms, 4 k-points) to 79 s (90 atoms, 2×2×2 k-mesh) on 16 vCPUs, summing to 27 min.", "r²SCAN single point, 4 runs: from 13 s (54 atoms, 2 k-points) to 21 s (90 atoms, 1 k-point) on 4 vCPUs (AMD EPYC), summing to 67 s.", "r²SCAN DFPT permittivity and Born charges with their ground state (18 atoms, 48 k-points, further k-points of its own for the field's response): 34 s on 16 vCPUs (AMD EPYC).", "phono3py and FourPhonon, phonon Boltzmann transport with three-phonon scattering and randomly sampled four-phonon processes, after a fit of force constants to given forces (18 atoms, 450 three-phonon q-points): 6.3 min on 16 vCPUs (Intel Xeon).", "Together these used 9.0 vCPU-hours."]}}